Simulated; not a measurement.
{"formula": "Dy3CuSnS7", "space_group": "P6_3", "property": "Mössbauer parameters", "of": {"nucleus": "119Sn"}, "method": {"name": "r²SCAN", "program": "our DFT code", "known_error": "In our tests its isomer shifts missed 27 measured ones by 0.12 mm/s on average, and its splittings were typically a quarter off, and too large for tin(II)."}, "notes": ["The parameters are for atoms at rest. Velocities are for the γ ray of 23.87 keV. The splitting has the sign of eQVzz, for the excited level's tabulated quadrupole moment Q of −132 mb (Stone, IAEA, INDC(NDS)-0833, 2021).", "The isomer shift is against CaSnO₃ or SnO₂, from the density at the nucleus by a straight line that is fitted to the measured shifts of 27 sites. How well it ranks similar crystals hasn't been tested. Any hyperfine field from the 4f moments of Dy is left out.", "Spin–orbit coupling is left out, which can move the gradients at and beside Sn. In our tests it moved some heavy elements' by next to nothing, and Bi's in Bi₂Se₃ by over half.", "The remaining notes are on the crystal's structure and ground state.", "Dy is calculated as trivalent, with its 4f electrons held in the core, so their moment and levels are left out. Its PAW file is pslibrary's, regenerated with an added f projector that was set by agreement with VASP.", "r²SCAN puts Cu's and Ag's filled d levels too high, so such a compound's gap is typically 0.6 to 1.1 eV too narrow, and can close.", "The ground state's values with spin–orbit coupling are our DFT code's without it, plus the changes that VASP finds in r²SCAN, since our DFT code can't add it with our PAW files that hold 4f electrons in the core."], "values": {"sites": {"Sn": {"isomer_shift_mm_per_s": 1.37, "quadrupole_splitting_mm_per_s": 0.27, "Vzz_1e21_V_per_m2": -3.28, "asymmetry": 0, "Vzz_axis": "along c (towards a neighbouring S)"}}}, "structure": {"cell": {"a": 9.712, "c": 6.245}, "sites": [["Dy", "6c", 0.1532, 0.3602, 0], ["Cu", "2a", 0, 0, 0.1158], ["Sn", "2b", "1/3", "2/3", 0.4348], ["S", "2b", "1/3", "2/3", 0.8162], ["S", "6c", 0.0825, 0.5607, 0.2544], ["S", "6c", 0.1165, 0.2613, 0.5823]], "relaxed_in": "r²SCAN", "starting_structure": "a calculated one from the Materials Project"}, "ground_state": {"method": "r²SCAN", "program": "our DFT code", "energy_above_hull_meV_per_atom": 11, "magnetic_order_without_4f_moments": "none"}, "notes_on_the_results": {"notes": ["By Löwdin's projections, Sn's valence shell holds 1.16 s and 1.97 p electrons, of which the p orbital along the axis of Vzz holds 0.67 electrons, and the two across it 0.65 each on average. These counts move charge from anions to cations, so they compare only between sites with like neighbours, and to about 0.03 electron. In our tests an imbalance of under 0.2 electron followed the gradient poorly. In a few test crystals an s electron was worth about +3.6 mm/s of shift, and a p electron −0.4."]}, "run_times": {"this_property": ["Our DFT code, r²SCAN single point with electric field gradients (24 atoms, 96 k-points): 40 s on 4 vCPUs (AMD EPYC).", "Our DFT code, r²SCAN single point (24 atoms, 96 k-points): 53 s on 4 vCPUs (AMD EPYC).", "Together these used 6.2 vCPU-minutes."]}}